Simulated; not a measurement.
{"formula": "BiVO4", "space_group": "I4_1/a", "property": "point defect", "of": {"defect": "interstitial V"}, "method": {"name": "r²SCAN supercell at one k-point, searched from several starting structures in PBEsol, relaxed in VASP, given its energies by single points in our DFT code, corrected for its size, and set against HSE06's band edges", "program": "VASP 6.6.1 for the supercells' structures, with our DFT code for their energies, our DFT code for the band edges and the permittivity, and pydefect 0.10.1 for the correction", "known_error": "This sort of defect wasn't checked systematically, but donors' levels deeper than 0.1 eV were 0.4 eV from measured ones on average, and anion vacancies' 0.6 eV; formation energies were 0.5 eV off for Schottky and Frenkel pairs, nearly all in halides, and a like calculation of neutral oxygen vacancies was 0.8 eV off. All those tests but the oxygen vacancies' had VASP's energies for the supercells, and not our DFT code's. The cells weren't relaxed again in our DFT code, which would usually change the energies only slightly. A capture's relaxation and emission peak are more sensitive to that."}, "notes": ["Those differ slightly, which adds to the error of any difference between the runs, and can by itself fail a check.", "Charges from +5 to −1 were calculated, in a supercell of 60 atoms whose images lie 10.0 Å apart. There, at one mean-value k-point, away from Γ, VASP relaxed 33 defect structures with PBEsol, and then, with r²SCAN, the best at each charge that the defect held. A relaxation stops, often at its first step in the second functional, once it is predicted to gain under 4 meV more in the first or 8 meV in the second, and that gain is counted. One that runs out of steps may have up to 50 meV left. The size correction (after Kumagai and Oba) uses a static permittivity of 67 to 90 by axis.", "The remaining notes are on the crystal's structure and ground state.", "With spin–orbit coupling a gap in r²SCAN is usually too narrow, so it needn't be nearer the real one than the gap without."], "caution": "Some of these results are doubtful; see the notes after them.", "structure": {"origin_choice": 2, "cell": {"a": 5.121, "c": 11.621}, "sites": [["Bi", "4a", 0, 0.25, 0.125], ["V", "4b", 0, 0.25, 0.625], ["O", "16f", 0.1391, 0.0011, 0.7037]], "relaxed_in": "r²SCAN", "starting_structure": "a measured one from the Crystallography Open Database"}, "values": {"host_band_gap_eV": 3.29, "stable_charges": [5, 3, 2, 1, 0, -1], "further_charges_may_be_stable": true, "transition_levels": [{"charges": "+5/+3", "above_valence_band_eV": 1.48, "below_conduction_band_eV": 1.81}, {"charges": "+3/+2", "above_valence_band_eV": 2.18, "below_conduction_band_eV": 1.11}, {"charges": "+2/+1", "above_valence_band_eV": 2.49, "below_conduction_band_eV": 0.8}, {"charges": "+1/0", "above_valence_band_eV": 2.69, "below_conduction_band_eV": 0.59}, {"charges": "0/-1", "above_valence_band_eV": 2.7, "below_conduction_band_eV": 0.58}], "formation_energy_with_fermi_level_at_valence_band_top_eV": {"+5": -7.83, "+4": -6.33, "+3": -4.87, "+2": -2.69, "+1": -0.2, "0": 2.49, "-1": 5.2}, "formation_energy_with_fermi_level_in_mid_gap_eV": 0.06, "growth_for_these_energies": {"favours_the_defect": "most", "chemical_potentials_from_elements_at_0_K_eV": {"V": -3.2}, "in_equilibrium_with": ["elemental Bi", "solid V₅O₉"]}, "opposite_growth": {"chemical_potentials_from_elements_at_0_K_eV": {"V": -6.66}, "in_equilibrium_with": ["O₂ gas at 1000 K and 1 bar", "solid Bi₄V₂O₁₁ from the Materials Project"], "adds_to_formation_energy_eV": 3.45}, "unpaired_electrons": {"+5": 0, "+3": 2, "+2": 3, "+1": 2, "0": 3, "-1": 4}, "capture_of_a_carrier": {"charge_before": 5, "captures": "electron", "zero_phonon_line_eV": 1.79, "relaxation_energy_eV": 0.59, "mean_phonon_energy_meV": 58, "huang_rhys_factor": null, "classical_barrier_to_nonradiative_capture_eV": null, "emission_peak_if_radiative_eV": 1.2, "emission_width_at_300_K_eV": 0.49}}, "ground_state": {"method": "r²SCAN", "program": "our DFT code", "energy_above_hull_meV_per_atom": 0, "magnetic_order": "none"}, "notes_on_the_results": {"notes": ["Aligned by the mean electrostatic potential, HSE06's valence-band top lies 0.46 eV below r²SCAN's, and its conduction-band bottom 0.42 eV above r²SCAN's, whose gap is 2.41 eV with the supercell's settings. These values leave out spin–orbit coupling, which narrows the ground state's gap by 0.14 eV. Unless it is said below, a deep level stays put while those edges move, so its depth changes by that edge's shift.", "The formation energies and levels are from single points in our DFT code with r²SCAN, at the same k-point, on the structures that VASP relaxed: the perfect cell's and the defect's at charges of +5, +4, +3, +2, +1, 0 and −1. The elements' energies are our DFT code's too, as the chemical potentials are. The structures, the spins, the orbitals that decide which states count and the relaxation that follows a capture are VASP's. So are r²SCAN's own gap and band edges above, and the energy by which the perfect crystal traps a carrier, which therefore compares only roughly with the energies here.", "The level (+5/+3) takes more than one electron at once, but there the charge +4 lies 0.02 eV higher, so near that a negative U isn't shown.", "At a charge of +3, with two unpaired electrons and 64% of the atoms' spin on one V, it has 6 O at 1.81 to 2.14 Å. At a charge of +2, with three unpaired electrons and 63% of the atoms' spin on one V, it has 6 O at 1.93 to 2.10 Å. At a charge of +1, with two unpaired electrons and 57% of the atoms' spin on one V, it has 6 O at 1.97 to 2.11 Å. At a charge of +5, it has 5 O at 1.70 to 2.00 Å. At a charge of 0, with three unpaired electrons and 58% of the atoms' spin on two V, it has 6 O at 1.97 to 2.08 Å.", "From its element at 0 K, whatever else that would form, it costs 3.20 eV less.", "At a charge of +5 the defect can capture an electron from the conduction-band bottom, which frees 1.79 eV. The atoms then move, by 5.1 amu^½ Å in mass-weighted distance, and give 0.59 eV to phonons, so the emission peaks at 1.20 eV. Of that relaxation, 0.11 eV is the correction for the cell's size, mostly for the ions' polarisation beyond it. The motion and its forces are only those within the cell. By the forces that set off that motion, the phonons' mean energy is 58 meV. That makes the band 0.44 eV wide at half its height in the cold, and 0.49 eV at 300 K. The classical barrier to capture and the Huang–Rhys factor are too sensitive to the small forces that were left on the initial structure to be given. Any error in HSE06's gap passes into these energies. This capture is at the level (+5/+4), 1.50 eV above the valence-band top and 1.79 eV below the conduction-band bottom. That isn't among the levels above, since the state at a charge of +4 misses being stable by 0.02 eV where it comes nearest. In that state, with one unpaired electron and 83% of the atoms' spin on two V, it has 5 O at 1.78 to 2.06 Å. Stiff modes rule the phonons' mean energy, and far softer ones the atoms' motion, so a Huang–Rhys factor made from that energy couldn't be trusted. This isn't the light of a transition within V's own d or f shells, which wasn't calculated. The electron is taken from its band's edge, though by this method it first traps itself in this crystal, by 0.42 eV, which would lower the zero-phonon line by as much. In our tests in GaN, this method's emission peaks were 0.15 to 0.9 eV too low.", "Where V has a partly filled d or f shell, its levels are less sure, since r²SCAN misplaces such a shell. At a charge of +5 the correction for the cell's size is 1.4 eV. It takes the charge as a point, and hasn't been tested here at so high a charge, so what rests on that state is less sure than usual.", "O₂ is taken as no richer than at 1000 K and 1 bar, and all else is at 0 K. With the Fermi level less than 1.62 eV above the valence-band top its energy is below zero, so it would form until it had pushed the Fermi level back.", "The charges +1 and 0 are stable by 0.10 eV at most, which is within this method's error, so they may not all be stable. Its structure at a charge of −1 isn't described here, and may differ by bonds that are broken or made. Only its likeliest places were calculated, so a lower one may have been missed. Only the nearest neighbours are listed, so longer bonds may be left out. In such a compound of Bi and V, HSE06's gap may be too wide as well as too narrow, and the levels' depths err with it. The edges' error also passes into the formation energies of charged states, and of those with a shallow or localised carrier.", "The remaining notes are on the crystal's structure and ground state.", "The crystal's relaxation began in space group C2/c with 12 atoms in the primitive cell, and ended within 0.03 Å of the higher symmetry of space group I4_1/a.", "Without spin–orbit coupling, a wide gap in r²SCAN of an oxide of Bi is typically within about 10% of the measured edge of absorption."]}, "run_times": {"this_property": ["Our DFT code, r²SCAN single point (12 atoms, 75 k-points): 6 s on 4 vCPUs (AMD EPYC).", "Our DFT code, HSE06 single point with band energies (12 atoms, 75 k-points, bands at 5 k-points): 73 s on 16 vCPUs (AMD EPYC).", "Our DFT code, r²SCAN single point with band energies (12 atoms, 128 k-points, bands at 4 k-points): 7 s on 4 vCPUs (AMD EPYC).", "Our DFT code, r²SCAN DFPT Γ-point phonons, permittivity and Born charges with their ground state (12 atoms, 128 k-points, further k-points of its own for the field's response): 29 s on 16 vCPUs (AMD EPYC).", "Our DFT code, r²SCAN DFPT Γ-point phonons with their ground state (12 atoms, 432 k-points): 52 s on 16 vCPUs (Intel Xeon).", "pydefect, finite-size charge corrections, 40 runs: 2 to 3 s each on 4 vCPUs, summing to 94 s.", "Our DFT code, r²SCAN single point, 8 runs (1 k-point): from 28 s (60 atoms) to 1.9 min (61 atoms, spin-polarised, charged cell) on 4 vCPUs (Intel Xeon), summing to 11 min.", "Its runs, timed or not, include those on the perfect crystal, and any on an element, but not those behind its hull of competing phases."]}}